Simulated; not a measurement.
{"formula": "C8HCsN4O2", "space_group": "P-1", "property": "large polarons", "method": {"name": "r²SCAN+rVV10, by Fröhlich's model and Feynman's solution of it, from the band masses, the Born charges and the vibrations at Γ, with the response to a field in r²SCAN", "program": "dft", "known_error": "In our tests on six simple semiconductors and halides, the electrons' coupling lay within 20% of the value that follows from measurements in five (listed by Devreese, arXiv:cond-mat/0004497) and was half of it in CuCl (whose measured phonon we took from memory), and holes, edges of d or f bands and compounds of Pb, Bi or Po weren't tested."}, "notes": ["Masses are in electron masses, at the polar phonons' energy from each band edge, and α is the Fröhlich coupling. The model leaves out short-range forces, which can trap a carrier whatever its α.", "Here k is in the reciprocal vectors of the cell that is given.", "The remaining notes are on the crystal's structure and ground state.", "The gap in r²SCAN+rVV10 is typically 20 to 30% too narrow, by our tests."], "caution": "Some of these results are doubtful; see the notes after them.", "values": {"electron_frohlich_coupling": null, "electron_polaron_binding_meV": null, "electron_polaron_mass_m_e": null, "hole_frohlich_coupling": 7.2, "hole_polaron_binding_meV": null, "hole_polaron_mass_m_e": null, "mean_longitudinal_polar_phonon_meV": 24}, "structure": {"cell": {"a": 5.764, "b": 9.14, "c": 9.447, "alpha": 111.22, "beta": 89.5, "gamma": 101.67}, "sites": [["Cs", "2i", 0.1181, 0.2827, 0.0066], ["C", "2i", 0.2065, 0.3638, 0.456], ["C", "2i", 0.2571, 0.9293, 0.5864], ["C", "2i", 0.2931, 0.7377, 0.3568], ["C", "2i", 0.3514, 0.4683, 0.719], ["C", "2i", 0.3652, 0.3637, 0.5685], ["C", "2i", 0.4191, 0.0887, 0.2519], ["C", "2i", 0.446, 0.8552, 0.6095], ["C", "2i", 0.4753, 0.7378, 0.4712], ["O", "2i", 0.1843, 0.0422, 0.678], ["O", "2i", 0.2601, 0.6543, 0.2225], ["N", "2i", 0.0792, 0.3617, 0.3605], ["N", "2i", 0.171, 0.8529, 0.435], ["N", "2i", 0.3044, 0.0368, 0.1374], ["N", "2i", 0.3302, 0.5544, 0.8413], ["H", "2i", 0.0409, 0.8867, 0.3871]], "relaxed_in": "r²SCAN+rVV10", "starting_structure": "a measured one from the Crystallography Open Database"}, "ground_state": {"method": "r²SCAN+rVV10", "program": "dft", "energy_above_hull_meV_per_atom": 283, "magnetic_order": "none"}, "notes_on_the_results": {"notes": ["ε∞ is 3.04 and ε₀ is 4.85, and 1/ε∞ − 1/ε₀, as a mean over directions, is 0.126. The longitudinal polar modes that screen most lie between 7 and 177 meV. One mean stands for them only roughly.", "Electrons, at Γ: the conductivity mass is 5.7, and α uses ⟨√m⟩² = 8.0. Summed over the polar modes, α is 9.93, and with a mean phonon of 24 meV the length √(ħ/2mω) is 4.5 Å. The polaron is bound by 314 meV, and its mass is 2200. With the band's anisotropy, the coupling is taken to add to the polaron's mass as α = 12.79 would in a round band. By direction and band, the masses run from about 2.6 to 46 or more, so one mass stands for them only roughly. The polaron's binding and mass are unsure, since so strongly coupled a carrier may well trap itself and hop, which a large polaron's model doesn't describe. None of these numbers for the electrons counts as a value, since in r²SCAN+rVV10 another valley at the zone-boundary point k = (0.5, −0.5, 0.5), or a flat stretch of the band, lies within 0.05 eV of their edge, and the model leaves that out.", "Holes, at the zone-boundary point k = (0, 0.5, −0.5): the conductivity mass is 2.8, and α uses ⟨√m⟩² = 4.3. Summed over the polar modes, α is 7.20, and with a mean phonon of 24 meV the length √(ħ/2mω) is 6.1 Å. The polaron is bound by 200 meV, and its mass is 500. With the band's anisotropy, the coupling is taken to add to the polaron's mass as α = 10.92 would in a round band. By direction and band, the masses run from about 1.1 to 21 or more, so one mass stands for them only roughly. The polaron's binding and mass count as no value, since so strongly coupled a carrier may well trap itself and hop, which a large polaron's model doesn't describe."]}, "run_times": {"this_property": ["r²SCAN+rVV10 finite-difference Γ-point phonons with their ground state (32 atoms, 45 k-points): 17 min on 16 vCPUs (Intel Xeon).", "r²SCAN DFPT permittivity and Born charges with their ground state (32 atoms, 45 k-points, further k-points of its own for the field's response): 57 s on 16 vCPUs (Intel Xeon).", "r²SCAN+rVV10 single point with band energies, 5 runs (32 atoms, 24 k-points): from 9 s (bands at 22 k-points) to 28 s (bands at 189 k-points) on 16 vCPUs (Intel Xeon), summing to 95 s.", "Together these used 5.3 vCPU-hours."]}}